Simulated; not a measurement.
{"formula": "SrTe", "space_group": "Fm-3m", "property": "Seebeck coefficient against doping and temperature", "of": {"carriers": "electrons"}, "method": {"name": "Boltzmann equation at a constant relaxation time, on r²SCAN's bands with spin–orbit coupling and without rVV10", "program": "The DFT code and BoltzTraP2 26.3.1"}, "notes": ["BoltzTraP2 interpolated the bands from 93 k-points that symmetry leaves distinct, and misses further points near the edges by about 1 meV.", "Each mass is that of one parabolic band with as many electrons and the same conductivity or Seebeck coefficient.", "While one sign of carrier conducts, the coefficient depends on how the relaxation time changes with energy, and not on its length. The second set of values has scattering in proportion to the density of states, which in doped crystals missed measurements by more, nearly always falling short, and sometimes had the wrong sign.", "The highest power factor is sought among the dopings of 10¹⁷ to 10²¹ per cm³ that give the coefficient the carriers' own sign, and leave the Fermi level within 0.5 eV of the gap.", "Doping only moves the Fermi level in the static crystal's bands, which is crude at 10²¹ per cm³. Phonon drag and polarons are left out, and whether the crystal can be so doped or so heated isn't calculated.", "The remaining notes are on the crystal's structure and ground state.", "The gap in r²SCAN+rVV10 is typically 20 to 30% too narrow, by our tests.", "With spin–orbit coupling a gap in r²SCAN+rVV10 is usually too narrow, so it needn't be nearer the real one than the gap without."], "caution": "Some of these results are doubtful; see the notes after them.", "structure": {"cell": {"a": 6.666}, "sites": [["Sr", "4a", 0, 0, 0], ["Te", "4b", 0.5, 0.5, 0.5]], "relaxed_in": "r²SCAN+rVV10", "starting_structure": "a calculated one from the Materials Project"}, "values": {"net_doping_per_cm3": [1e+18, 1e+19, 1e+20, 1e+21], "seebeck_coefficient_microvolt_per_K": {"300 K": [-482, -286, -115, -28], "600 K": [-572, -375, -187, -56], "900 K": [-625, -428, -235, -82]}, "seebeck_coefficient_with_scattering_by_density_of_states_microvolt_per_K": {"300 K": [-432, -240, -82, -15], "600 K": [-523, -327, -145, -31], "900 K": [-576, -378, -189, -48]}, "conductivity_over_relaxation_time_1e18_per_ohm_m_s": {"300 K": [0.078, 0.78, 7.6, 68], "600 K": [0.076, 0.75, 7.4, 67], "900 K": [0.073, 0.73, 7.2, 66]}, "undoped_seebeck_coefficient_microvolt_per_K": {"900 K": -320}, "undoped_seebeck_coefficient_with_scattering_by_density_of_states_microvolt_per_K": {"900 K": -265}, "undoped_conductivity_over_relaxation_time_1e18_per_ohm_m_s": {"900 K": 8.4e-05}, "undoped_carriers_of_each_sign_per_cm3": {"900 K": 730000000000000.0}, "fermi_level_above_the_conduction_band_bottom_eV": {"300 K": [-0.08, -0.02, 0.08, 0.37], "600 K": [-0.21, -0.09, 0.05, 0.36], "900 K": [-0.37, -0.19, 0.01, 0.35]}, "conductivity_mass_in_electron_masses": {"300 K": [0.36, 0.36, 0.37, 0.41], "600 K": [0.37, 0.37, 0.38, 0.42], "900 K": [0.38, 0.38, 0.39, 0.43]}, "seebeck_mass_in_electron_masses": {"300 K": [0.91, 0.91, 0.92, 0.94], "600 K": [0.92, 0.92, 0.92, 0.94], "900 K": [0.93, 0.93, 0.93, 0.95]}, "highest_power_factor_over_relaxation_time_1e10_W_per_m_K2_s": {"300 K": 10, "600 K": 28, "900 K": 50}, "doping_at_that_power_factor_per_cm3": {"300 K": 8e+19, "600 K": 2e+20, "900 K": 4e+20}, "seebeck_coefficient_at_that_power_factor_microvolt_per_K": {"300 K": -132, "600 K": -133, "900 K": -136}, "gap_of_these_bands_eV": 1.85}, "ground_state": {"method": "r²SCAN+rVV10", "program": "dft", "energy_above_hull_meV_per_atom": 0, "magnetic_order": "none"}, "notes_on_the_results": {"notes": ["The bands have a gap of 1.85 eV, against a gap of 2.13 eV without spin–orbit coupling.", "Within 0.3 eV of their bottom, the conduction bands have minima at X (3 valleys). Valleys with a barrier of under 15 meV between them count as one.", "The undoped values hang on the gap, and the coefficient above all on the assumption that electrons and holes have the same relaxation time. At 900 K they hold only for a perfect crystal, since a real one's defects can outnumber so few carriers. At 900 K the coefficient can be tens of μV/K off, since the sums count no state over 18 kT from the Fermi level. At 300 and 600 K the gap is too wide for the sums to give them."], "on_the_method": {"known_error": "In our only tests with gaps over 1 eV in r²SCAN, on three oxides and TiCoSb, whose gaps reach 2.2 eV, it fell short of all 14 measured coefficients, typically by a third."}}, "run_times": {"this_property": ["r²SCAN single point, 2 runs (2 atoms): 5 s (8×8×8 k-mesh) and 6 s (5×5×5 k-mesh) on 4 vCPUs (AMD EPYC).", "r²SCAN single point with band energies, 3 runs (2 atoms, 5×5×5 k-mesh): from 4 s (bands at 6 k-points) to 6 s (bands at 12 k-points) on 4 vCPUs (AMD EPYC), summing to 16 s.", "r²SCAN+SOC single point with band energies, 3 runs (2 atoms, 5×5×5 k-mesh): from 7 s (bands at 29 k-points) to 9 s (bands at 60 k-points) on 4 vCPUs (AMD EPYC), summing to 23 s.", "BoltzTraP2, band interpolation and Boltzmann transport (2 atoms, 4 bands, 93 irreducible k-points): 4 s on 4 vCPUs (AMD EPYC).", "BoltzTraP2, band interpolation and search for valleys (2 atoms, 4 bands, 93 irreducible k-points): 5 s on 4 vCPUs (AMD EPYC).", "Together these used 3.9 vCPU-minutes."]}}